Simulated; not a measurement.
{"property": "how strain changes a point defect's energies", "host": "rock-salt TiC", "formula": "TiC", "defect": "Ir on a site of Ti", "symbol": "Ir_Ti", "method": "Plane-wave PAW DFT, in a supercell of 128 sites with 6×6×6 k-points, Methfessel–Paxton smearing of 0.2 eV and the defect's own symmetry, at 0 K and without vibrations, dispersion or spin–orbit coupling. It started on that site and was rattled and relaxed, and no other site was searched. PBEsol relaxed the atoms to 0.005 eV/Å without strain, and to 0.01 at each strain of the series. r²SCAN and RPBE each moved the atoms again, without strain. Each method has its own lattice and elastic constants, and its cutoff's middle is 390 eV in PBEsol, 570 eV in r²SCAN and 390 eV in RPBE. Each relaxed cell was searched for lower electronic states of that symmetry. A strained one starts from the unstrained structure and magnetic order, so another form may come lower under strain. Dipoles come from the stress less the perfect supercell's, averaged over the defect's own symmetry.", "known_error": "On about 4×4×4 k-points the main method (PBEsol, or RPBE in Fe, Co and Ni) missed 63 measured volumes of solutes and vacancies in elemental metals by just over 25% of their mean size on average, with every clear sign right, which narrowly fails a mark that was set beforehand. It was worst in iron and for both vacancies that were checked, whose contractions came out about twice the measured ones. No compound was checked. The series' departures from straight lines depend on the k-mesh, and are unsure.", "definitions": "Strain and stress are positive in tension. The conventional cell's a lies along x and its b in the plane of x and y, and tensors are listed as xx, yy, zz, yz, xz and xy. The elastic dipole is minus the formation energy's slope in the strain, with the atoms' chemical potentials fixed. The relaxation volume is that energy's slope in the pressure, where 1 Å³ is 6.24 meV/GPa. It's the crystal's change of volume at a fixed number of sites. An atom's listed neighbours are only its nearest, and may leave out bonds that are over about a tenth longer. Under biaxial strain the crystal is a film on the named plane with a free face, and under uniaxial stress a bar along the named direction with free sides, both by linear elasticity.", "notes": [], "host_crystal": {"space_group": "Fm-3m", "a_b_c_Å": {"PBEsol": [4.293, 4.293, 4.293], "r²SCAN": [4.328, 4.328, 4.328], "RPBE": [4.359, 4.359, 4.359]}, "volume_per_atom_Å3": {"PBEsol": 9.89, "r²SCAN": 10.13, "RPBE": 10.36}, "bulk_modulus_GPa": {"PBEsol": 268, "r²SCAN": 263, "RPBE": 238}, "elastic_constants_in_PBEsol_GPa": {"C11": 556, "C12": 124, "C44": 173}}, "structure_in_PBEsol": {"point_group_within_0.04_Å": "m-3m", "in_words": "One Ir has 6 C at 2.16 Å, and lies on a site of Ti, which in the perfect crystal has 6 neighbours at a mean 2.15 Å.", "nearest_atoms_Å": ["Ir 0.00 0.00 0.00", "C 2.16 0.00 0.00", "C 0.00 0.00 -2.16", "C 0.00 0.00 2.16", "C 0.00 -2.16 0.00", "C 0.00 2.16 0.00", "C -2.16 0.00 0.00"]}, "Bader_charges_and_volumes_in_PBEsol": "Ir +0.54 e and 13.9 Å³; the perfect host's C -1.66 e and 11.8 Å³; the perfect host's Ti +1.66 e and 8.0 Å³", "elastic_dipole_eV": {"PBEsol": [-0.7, -0.7, -0.7, 0.0, 0.0, 0.0], "r²SCAN": [-1.1, -1.1, -1.1, 0.0, 0.0, 0.0], "RPBE": [-0.8, -0.8, -0.8, 0.0, 0.0, 0.0]}, "relaxation_volume_Å3": {"PBEsol": -0.4, "r²SCAN": -0.7, "RPBE": -0.6}, "slopes_of_the_formation_energy": {"meV_per_%_of_biaxial_strain": {"(0 0 1)": {"PBEsol": 11, "r²SCAN": 16, "RPBE": 13}}, "meV_per_%_of_strain_under_uniaxial_stress": {"[1 0 0]": {"PBEsol": 4, "r²SCAN": 7, "RPBE": 5}}}, "agreement_of_the_methods": "Each of the defect's volumes and slopes has 3 methods. Of the 1 that aren't close to zero, they agree on every sign, and their range is a median 33% of the largest size.", "series_in_PBEsol": {"hydrostatic_pressure": {"volume_change_%": [-1.5, 0.0, 1.5], "pressure_GPa": [4.15, 0.0, -3.89], "defect": {"change_in_formation_energy_meV": [-9, 0, 12], "mean_distance_from_Ir_to_its_6_nearest_C_Å": [2.155, 2.164, 2.174]}}, "biaxial_strain_on_(0 0 1)": {"strain_%": [-2.0, -1.0, 0.0, 1.0, 2.0], "stress_GPa": [-14.02, -6.61, 0.0, 5.9, 11.16], "volume_change_per_unit_strain": 1.55, "defect": {"change_in_formation_energy_meV": [-24, -11, 0, 12, 26], "mean_distance_from_Ir_to_its_6_nearest_C_Å": [2.144, 2.154, 2.164, 2.175, 2.185]}}, "uniaxial_stress_along_[1 0 0]": {"strain_%": [-1.0, 0.0, 1.0], "stress_GPa": [-5.38, 0.0, 4.84], "volume_change_per_unit_strain": 0.64, "defect": {"change_in_formation_energy_meV": [-5, 0, 4], "mean_distance_from_Ir_to_its_6_nearest_C_Å": [2.16, 2.164, 2.169]}}}, "run_times": ["PBEsol relaxation, in the DFT code (128 atoms): 33 s on 32 vCPUs (AMD EPYC).", "PBEsol relaxation and search for lower states of the perfect supercell, in the DFT code (128 atoms): 54 s on 32 vCPUs (AMD EPYC).", "PBEsol relaxation and search for lower states, in the DFT code (128 atoms): 178 s on 32 vCPUs (AMD EPYC).", "PBEsol relaxations and searches for lower states under strain of the perfect supercell, in the DFT code, 3 runs (128 atoms): 163 to 793 s each on 32 vCPUs (AMD EPYC).", "PBEsol relaxations and searches for lower states under strain, in the DFT code, 3 runs (128 atoms): 370 to 5,232 s each on 32 vCPUs (AMD EPYC, Intel Xeon).", "r²SCAN relaxation and search for lower states of the perfect supercell, in the DFT code (128 atoms): 175 s on 32 vCPUs (Intel Xeon).", "r²SCAN relaxation and search for lower states, in the DFT code (128 atoms): 527 s on 32 vCPUs (Intel Xeon).", "RPBE relaxation and search for lower states of the perfect supercell, in the DFT code (128 atoms): 79 s on 32 vCPUs (AMD EPYC).", "RPBE relaxation and search for lower states, in the DFT code (128 atoms): 769 s on 32 vCPUs (Intel Xeon)."]}